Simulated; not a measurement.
{"formula": "SrRh2Ga2", "space_group": "Fddd", "property": "electric field gradients and quadrupole couplings", "method": {"name": "r²SCAN", "program": "dft", "known_error": "These runs use's own PAW data, which differ from the ground state's."}, "notes": ["The gradients are for atoms at rest. Vzz is the tensor's principal value of largest size. A coupling is the size of eQVzz/h, for the isotope's tabulated quadrupole moment Q (Stone, IAEA, INDC(NDS)-0833, 2021)."], "caution": "Some of these results are doubtful; see the notes after them.", "structure": {"origin_choice": 2, "cell": {"a": 5.787, "b": 10.506, "c": 13.391}, "sites": [["Sr", "8a", 0.125, 0.125, 0.125], ["Rh", "16g", 0.125, 0.125, 0.5082], ["Ga", "16f", 0.125, 0.4447, 0.125]], "relaxed_in": "r²SCAN", "starting_structure": "a calculated one from the Materials Project"}, "values": {"sites": {"Sr": {"Vzz_1e21_V_per_m2": -6.88, "asymmetry": 0.84, "isotope": "87Sr", "quadrupole_coupling_size_MHz": 50.7, "highest_NQR_line_MHz": 7.95}, "Rh": {"Vzz_1e21_V_per_m2": 9.67, "asymmetry": 0.17}, "Ga": {"Vzz_1e21_V_per_m2": 13.1, "asymmetry": 0.75, "Vzz_axis": "at 86° to its shortest bond (to Rh)", "isotope": "69Ga", "quadrupole_coupling_size_MHz": 54.1, "highest_NQR_line_MHz": 29.5}}}, "ground_state": {"method": "r²SCAN", "program": "dft", "energy_above_hull_meV_per_atom": 0, "magnetic_order": "none"}, "notes_on_the_results": {"notes": ["By Löwdin's projections in the DFT code, Ga's p orbital along the axis of Vzz holds 0.60 electrons, and the two across it 0.77 each on average. These counts move charge from anions to cations, so they compare only between sites with like neighbours, and to about 0.03 electron. In our tests an imbalance of under 0.2 electron followed the gradient poorly.", "At Sr and Rh, a coarser mesh of k-points may change the gradient by up to a quarter, or by 0.04 × 10²¹ V/m² where it is small.", "Where the asymmetry is near 1, Vzz's sign and axis say little.", "The remaining notes are on the crystal's structure and ground state.", "The ground state's bands, in r²SCAN, touch or overlap only slightly, and that functional can close a real gap."]}, "run_times": {"this_property": ["r²SCAN single point with electric field gradients (10 atoms, 2,048 k-points): 85 s on 4 vCPUs (Intel Xeon).", "r²SCAN single point with electric field gradients on a coarser k-mesh as a check (10 atoms, 900 k-points): 34 s on 4 vCPUs (Intel Xeon).", "r²SCAN single point (10 atoms, 240 k-points): 13 s on 4 vCPUs (AMD EPYC).", "Together these used 8.8 vCPU-minutes."]}}